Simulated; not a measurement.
{"formula": "CuHPO4", "space_group": "R-3", "property": "surface energy and band edges", "of": {"face": "(1 0 -1 1)", "termination": "CuHO2, with O at 0.43 Å and O at 1.35 Å beneath it as cut"}, "method": {"name": "r²SCAN on a slab, with HSE06 for the band edges that are marked so", "program": "dft", "known_error": "Magnets with a gap are untested, and on ten faces of other crystals ionisation energies were on average 0.8 eV too low in r²SCAN and 0.4 eV off in HSE06, and up to 1.7 and 1.1 too low."}, "notes": ["The slab was started in the crystal's magnetic order, and no other was tried at the face.", "The band edges are the crystal's own, and leave out the face's states in the gap.", "The moments are sizes, for each element's outermost atoms, however deep those lie. Each is within a sphere whose radius is about 0.4 of its atom's shortest bond, so a change in that bond at the face changes the value by that alone.", "The cut isn't flat, but goes round some atoms.", "The cut breaks 7.3 Cu–O (1.92 to 1.99 Å) bonds per nm², besides 2.4 H···O (1.80 Å) hydrogen bonds, for the two new faces together.", "The slab's atoms weren't shaken in DFT, so any distortion that orders the orbitals at the face may have been missed. In our tests with a U on six faces whose ions have a choice of orbitals, shaking lowered two surface energies, by 12 and 23%.", "The slab is bare and stoichiometric. A learned potential (PET-OMat) chose its cut and starting positions, from which r²SCAN relaxed it, with its middle held. A reconstruction may have been missed.", "The remaining notes are on the crystal's structure and ground state.", "r²SCAN can choose the wrong magnetic order, or give one to a crystal that really has none."], "caution": "Some of these results are doubtful; see the notes after them.", "values": {"surface_energy_J_per_m2": 0.61, "ionisation_energy_eV": 7.57, "electron_affinity_eV": 5.94, "ionisation_energy_hse06_eV": 8.8, "electron_affinity_hse06_eV": 4.62, "gap_at_face_eV": 0.67, "filled_surface_states_above_valence_top_eV": 0.32, "empty_surface_states_below_conduction_bottom_eV": 0.65, "tensile_surface_stress_averaged_over_directions_N_per_m": 0.4, "outer_atoms_move_out_from_slab_middle_A": {"O": -0.02, "H": 0.07, "Cu": -0.62}, "moment_within_spheres_of_topmost_atoms_μB": {"Cu": 0.58}, "their_moment_within_spheres_in_the_crystal_μB": {"Cu": 0.71}}, "structure": {"cell": {"a": 16.051, "c": 6.656}, "sites": [["Cu", "18f", 0.0111, 0.2625, 0.1769], ["H", "18f", 0.0239, 0.8574, 0.2943], ["P", "18f", 0.0655, 0.4997, 0.2494], ["O", "18f", 0.0091, 0.6057, 0.7205], ["O", "18f", 0.025, 0.5658, 0.3095], ["O", "18f", 0.0464, 0.1788, 0.7263], ["O", "18f", 0.085, 0.234, 0.3632]], "relaxed_in": "r²SCAN", "starting_structure": "a measured one from the Crystallography Open Database", "slab": {"atoms": 252, "thickness_A": 18.0, "surface_cell": {"a": 10.27, "b": 16.05, "gamma": 90.0}}}, "ground_state": {"method": "r²SCAN", "program": "dft", "energy_above_hull_meV_per_atom": 0, "magnetic_order": "antiferromagnetic"}, "notes_on_the_results": {"notes": ["Those differ slightly, which adds to the error of any difference between the runs, and can by itself fail a check.", "Another cut of this face gives 0.52 J/m².", "The remaining notes are on the crystal's structure and ground state.", "Without a U, the gap in r²SCAN of a compound with moments on an open d shell can be several times too narrow."]}, "run_times": {"this_property": ["The learned potential PET-OMat, first guess at the structure, which DFT may not use (84 atoms): 11 s on 4 vCPUs (Intel Xeon).", "The learned potential PET-OMat, screening and relaxations of candidate slabs, 6 runs: from 9 s (at most 96 atoms) to 18 min (at most 200 atoms, 4 faces) on 16 vCPUs, summing to 35 min.", "r²SCAN relaxation in a fixed cell, 10 runs (spin-polarised, cell with vacuum): from 2.6 min (168 atoms, 2 k-points, 9 steps) to 17 min (252 atoms, 6 k-points, 9 steps) on 16 vCPUs, summing to 82 min.", "r²SCAN single point, 24 runs (spin-polarised): from 19 s (84 atoms, 12 k-points) to 18 min (252 atoms, 9 k-points, cell with vacuum) on 16 vCPUs, summing to 85 min.", "r²SCAN single point (252 atoms, 30 k-points, spin-polarised, cell with vacuum): 29 min on 32 vCPUs (Intel Xeon).", "r²SCAN single point with band energies, 6 runs (spin-polarised): from 17 s (84 atoms, 2×2×2 k-mesh, bands at 1 k-point) to 17 min (252 atoms, 9 k-points, bands at 14 k-points, cell with vacuum) on 16 vCPUs, summing to 56 min.", "HSE06 single point with band energies (84 atoms, 4 k-points, bands at 2 k-points, spin-polarised): 2.0 min on 32 vCPUs (Intel Xeon).", "HSE06 single point, 4 runs (168 atoms, spin-polarised, cell with vacuum): from 12 min (2 k-points) to 51 min (4 k-points) on 16 vCPUs (Intel Xeon), summing to 1.8 h.", "HSE06 single point (168 atoms, 4 k-points, spin-polarised, cell with vacuum): 17 min on 32 vCPUs (Intel Xeon).", "r²SCAN relaxation in a fixed cell (168 atoms, 4 k-points, spin-polarised, cell with vacuum, 16 steps): 3.2 h on 16 vCPUs (Intel Xeon).", "Together these used 174 vCPU-hours.", "These runs were for 6 cuts of its faces together."]}}